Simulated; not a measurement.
{"formula": "ScZr2AuN", "space_group": "P4/mmm", "property": "optical response and colour of a metal", "method": {"name": "r²SCAN", "program": "dft", "known_error": "In our tests on 21 metals, its reflectance near 633 nm missed the measured one by 4 percentage points in the median, but by 19 to 28 in copper, TiN and AuAl₂, and in an earlier test by 38 in VN."}, "notes": ["The spectrum is that of independent particles, without local fields or spin–orbit coupling. The free electrons' damping isn't calculated, but taken as 0.1 eV. The transitions between bands are smeared by 0.1 eV, and their lifetimes, which would smooth peaks and dips, are left out.", "A reflectance is a flat surface's at normal incidence, and the colour is that of its mirror reflection in daylight. They and ε are means over polarisations. The film is free-standing and has that mean ε, and the sunlight is AM1.5G. The sphere is far smaller than the wavelength, and a value for a range is a mean over photon energy.", "r²SCAN puts the filled d bands of Au too high, so any transitions from them begin too low, in a true metal by some tenths of an eV.", "The lowest plasmon is taken as the first energy at which ε₁ rises through zero with an ε₂ under 2, or under 5 if that zero is sharp. The strongest peak of energy loss can lie far higher. Over 8 eV ε₁ often grazes zero, so the plasmon can be many eV wide, and another zero could have counted. Its energy hasn't been tested against measurement."], "values": {"unscreened_plasma_energy_of_free_electrons_eV": 3.21, "least_unscreened_plasma_energy_over_polarisations_eV": 2.32, "polarisation_of_plasmon_and_onset": "across c", "lowest_plasmon_eV": 13.54, "interband_onset_eV": null, "reflectance_percent": {"450 nm": 58, "550 nm": 49, "633 nm": 51, "650 nm": 50}, "permittivity_at_633_nm": {"ε1": 9.1, "ε2": 21}, "interband_ε2": {"0.5 eV": 16, "0.75 eV": 15, "1 eV": 23, "1.25 eV": 21, "1.5 eV": 17, "2 eV": 22, "3 eV": 9.4, "5 eV": 7.9}, "colour_CIELAB": {"L*": 77, "a*": 1, "b*": -6, "C*": 7}, "sunlight_absorbed_by_an_opaque_piece_percent": 49, "daylight_through_a_10_nm_film_percent": 21, "width_of_hyperbolic_range_eV": 0.0, "absorption_of_a_small_sphere_in_water_um2_per_um3": {"400 to 700 nm": 15, "700 to 1350 nm": 5.0}, "mean_interband_ε2_from_800_to_2500_nm": 19}, "structure": {"cell": {"a": 4.438, "c": 4.38}, "sites": [["Sc", "1a", 0, 0, 0], ["Zr", "2e", 0, 0.5, 0.5], ["Au", "1c", 0.5, 0.5, 0], ["N", "1b", 0, 0, 0.5]], "relaxed_in": "r²SCAN", "starting_structure": "a calculated one from the Alexandria database"}, "ground_state": {"method": "r²SCAN", "program": "dft", "energy_above_hull_meV_per_atom": 42, "magnetic_order": "none"}, "notes_on_the_results": {"notes": ["The free electrons' plasma energy is 3.21 eV (3.6 across c and 2.3 along c). The plasmon is given for light polarised across c, where the crystal conducts best. That polarisation's ε₁ first rises through zero at 0.70 eV, but with an ε₂ of 17 that is too damped to count as a plasmon. The lowest zero that is sharp, or has little loss, is the plasmon at 13.54 eV.", "Up to 8 eV, the mean ε₂ of the transitions between bands has local peaks of 23 at 1.1 eV, 24 at 2.4 eV, 9.0 at 3.9 eV and 12 at 6.0 eV. For light polarised across c, the ε₂ of the transitions between bands is already over 1 at 0.3 eV, the lowest energy that is looked at, so no onset is given. A clear window, in which it stays under 1 just above the plasmon, is looked for only where the plasmon lies under 5 eV.", "At 633 nm, depending on the polarisation, it reflects 50% across c and 52% along c, a contrast of 2 points.", "Between 0.5 and 5 eV, a small sphere of it in water absorbs with its most prominent peak at 3.26 eV, where its cross-section for each volume is 52 μm² per μm³ and ε is −2.1 + 6.1i for the polarisation that absorbs most. The sphere's plasmon needs ε₁ near −3.5 and a small ε₂.", "From 0.39 eV to 0.70 eV, ε₁ is negative for one polarisation and positive for another, and that is the widest of several such stretches. But to count as hyperbolic it has to be larger in size than ε₂ in both, and no such range is 0.05 eV wide. Within that stretch it comes nearest at 0.58 eV, where ε is −16 + 19i across c and 14 + 19i along c."]}, "run_times": {"this_property": ["r²SCAN single point with independent-particle optics (5 atoms, 686 k-points, 73 bands, k·p interpolation between the k-points): 78 s on 4 vCPUs (Intel Xeon)."]}}